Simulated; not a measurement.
{"material": "amorphous SiO₂/largely crystalline HfO₂ with an oxide layer of 50% Bi and 50% Zr", "family": "dipole layers between amorphous silica and largely crystalline hafnia", "design": {"dopant": "Bi", "codopant": "Zr", "share": 50}, "added_cations_1e14_per_cm2": {"Bi": 3.63, "Zr": 3.63}, "method": "Learned potentials made this structure. NEP89 quenched the two films, and PET-MAD relaxed them, and then, with every mass set to 25 u, melted the middle of the stack at 5000 K, held it at 3200 K for 4.5 ps, cooled it to 1400 K in 9 ps and then to 100 K, and relaxed it. r²SCAN at 500 eV (PAW, Γ point, dipole correction) then relaxed it for up to 12 steps, towards 0.12 eV/Å. Atoms tagged 0 stayed where the potentials put them, and those tagged 2 moved as one body. The undoped stacks' and crystalline oxides' values were calculated beforehand in the DFT code, with the same PAW files. A threshold shift is the vacuum step of a blank, which is the same stack with a layer of HfO₂, less this stack's.", "check_against_measurements": "This method missed its check: for six elements, differences between mean shifts were 0.32 V off, where 0.25 was allowed and predicting no change gives 0.44. That supports a large change's direction, and not its size. The other quantities are unchecked. No measured shift was compared for Bi. No measured shift was compared for Zr.", "limits": "There is no silicon channel, gate metal or fixed charge, and the layer was put at the interface by hand. The potentials have no explicit long-range electrostatics. PET-MAD's energies favour large dipoles more than r²SCAN's do, so it probably exaggerates differences between layers. The slab's free faces can set its gap. The melt's height is fixed by an assumed volume for each oxide, which the added thickness mostly repeats.", "note": "This is one small glass. Its step scatters from glass to glass by 0.6 to 1.2 V, depending on the layer, so only the mean of many is a prediction. A state's shares are as the DFT code divides it among the atoms, and another division would give other shares.", "zero_of_the_shifts": "The blank only adds HfO₂ to HfO₂, which should shift nothing, yet its vacuum step lies 0.26 ± 0.05 V from that of the stack with no layer, for an unknown cause. So the zero of these shifts is unsure by about that much, and those from the blank were mostly more negative than the measured ones.", "threshold_shift_of_all_cells_V": {"mean": -0.333, "standard_error": 0.068, "cells": 127, "mean_from_the_stack_with_no_layer": -0.069}, "r2SCAN": {"vacuum_step_hafnia_less_silica_eV": -1.291, "slab_gap_eV": 3.347, "highest_filled_state_shares": {"O": 0.96, "Si": 0.0, "Hf": 0.03, "Zr": 0.0, "Bi": 0.01}, "lowest_empty_state_shares": {"O": 0.43, "Si": 0.01, "Hf": 0.05, "Zr": 0.06, "Bi": 0.46}, "threshold_shift_V": -0.386, "largest_force_left_eV_per_angstrom": 0.412, "dopants": {"Bi": {"effective_coordination_number": 3.36, "oxygen_bond_angstrom": 2.151, "share_of_its_oxygens_on_Si": 0.5, "share_of_its_oxygens_on_Hf": 0.5}, "Zr": {"effective_coordination_number": 5.63, "oxygen_bond_angstrom": 2.093, "share_of_its_oxygens_on_Si": 0.17, "share_of_its_oxygens_on_Hf": 0.83}}, "Si_O_Si_bridges": 43, "oxygens_on_one_Si": 10, "O_O_bonds": 0}, "structure_from_the_learned_potentials": {"cell_angstrom": [10.5, 10.5, 29.0], "elements": "O O O O Si O O Si Si Si O O Si O O O O Si Si O O O O O Si Si O Si O O O O O Si Si Si O Si Si Si Si O O O O O O Si O O O O O O O O O O Si Si Si O O Si O O Si O O O Si O O O Hf O O Hf O O O Hf O O Hf O Hf Hf O O O O Hf Hf Hf O O O Hf Hf O O O O O O O Hf Hf Hf Hf O O Hf Hf O O O O Hf O O Hf Hf O Hf O Hf O O O Hf O O O O O O Hf O O O O O Zr O O Bi O Zr O Zr O O O O O Zr O O Bi O O Bi O Bi", "tags": "0100101111100111011011101001101010000000011100100110101000010000011011102121121212222122211211122112222222111111122211111211211212121212222212111111111111111111111111", "positions_angstrom": [[6.782, 2.084, 7.272], [10.152, 6.863, 10.031], [2.41, 1.189, 8.069], [6.141, 0.869, 5.032], [3.822, 6.53, 11.425], [6.708, 7.78, 6.3], [7.006, 8.151, 13.143], [10.061, 10.46, 11.531], [9.93, 5.27, 9.508], [7.358, 9.031, 11.833], [2.868, 5.338, 11.98], [4.824, 8.987, 5.153], [7.979, 6.825, 6.718], [5.199, 1.864, 12.028], [4.466, 6.106, 9.965], [0.067, 4.13, 10.385], [10.348, 5.186, 7.954], [2.524, 0.361, 9.471], [8.57, 7.125, 9.608], [9.706, 1.882, 7.674], [1.513, 1.134, 10.431], [8.648, 9.926, 12.224], [8.271, 5.496, 9.673], [5.014, 4.557, 7.469], [5.341, 0.727, 10.864], [10.426, 5.354, 6.338], [1.465, 5.712, 5.886], [1.569, 0.859, 13.514], [2.171, 9.337, 9.07], [2.702, 5.34, 8.164], [1.378, 1.566, 14.957], [10.083, 3.88, 5.782], [0.138, 0.968, 12.705], [9.359, 0.531, 8.508], [7.016, 2.098, 5.659], [4.957, 0.007, 5.76], [5.346, 5.989, 5.21], [6.513, 0.741, 8.129], [1.21, 9.049, 7.792], [5.143, 7.518, 5.82], [9.977, 2.309, 6.128], [7.708, 8.085, 10.56], [0.531, 9.132, 11.541], [2.684, 1.842, 12.764], [9.336, 6.486, 5.843], [7.905, 10.429, 8.147], [3.942, 0.292, 10.238], [2.366, 6.455, 7.037], [0.948, 1.643, 5.793], [6.067, 9.935, 11.516], [6.221, 1.246, 9.629], [7.331, 5.355, 6.908], [2.998, 7.959, 11.485], [8.602, 1.874, 5.319], [3.819, 3.552, 9.614], [1.222, 7.476, 7.582], [6.362, 3.542, 5.259], [3.753, 7.246, 6.683], [2.174, 0.802, 6.473], [5.916, 7.184, 13.896], [5.979, 4.816, 6.188], [10.334, 9.829, 8.067], [5.356, 10.391, 7.358], [4.13, 4.898, 8.785], [1.809, 9.721, 6.445], [4.846, 6.63, 12.753], [4.217, 2.142, 13.288], [3.577, 0.885, 5.652], [9.495, 0.607, 10.141], [6.768, 5.965, 14.509], [1.772, 8.519, 12.442], [8.545, 7.534, 8.038], [7.642, 5.598, 22.142], [4.25, 3.666, 13.903], [2.39, 6.717, 22.438], [2.445, 6.86, 20.375], [3.728, 6.829, 18.096], [9.392, 1.465, 22.44], [9.511, 7.177, 20.363], [7.64, 8.124, 21.95], [2.924, 6.409, 15.76], [4.14, 4.133, 23.538], [4.132, 2.877, 21.955], [5.89, 8.089, 23.901], [2.39, 1.468, 22.44], [2.462, 3.869, 15.82], [5.892, 6.716, 22.433], [4.139, 9.382, 23.536], [2.393, 5.283, 23.968], [0.808, 6.759, 18.196], [8.792, 7.67, 17.823], [0.637, 8.123, 21.952], [9.364, 5.631, 17.964], [10.474, 8.332, 16.748], [1.891, 0.232, 18.504], [5.893, 5.281, 23.962], [0.638, 2.874, 21.957], [7.569, 9.855, 19.434], [3.766, 8.119, 16.545], [5.891, 1.466, 22.438], [9.391, 2.838, 23.91], [2.388, 8.09, 23.908], [5.89, 0.03, 23.965], [2.391, 0.032, 23.966], [4.14, 0.351, 22.146], [7.64, 2.874, 21.954], [7.667, 5.752, 19.197], [0.607, 2.951, 19.821], [7.533, 3.841, 19.931], [8.988, 0.687, 18.663], [7.734, 7.814, 19.654], [7.714, 0.035, 17.111], [8.075, 4.656, 16.912], [0.64, 9.379, 23.537], [7.641, 9.378, 23.535], [9.391, 0.028, 23.966], [2.148, 9.83, 13.399], [4.051, 3.827, 17.782], [5.869, 7.302, 20.291], [5.979, 0.54, 18.245], [9.615, 4.27, 19.606], [7.641, 0.349, 22.148], [0.269, 3.262, 15.483], [4.062, 3.041, 19.717], [9.39, 8.087, 23.904], [0.83, 7.953, 19.857], [9.222, 2.044, 15.902], [7.642, 4.132, 23.535], [5.26, 1.387, 19.91], [9.389, 5.281, 23.964], [4.834, 9.216, 18.092], [0.641, 4.13, 23.541], [0.416, 1.623, 18.23], [5.889, 2.841, 23.906], [2.31, 1.617, 20.181], [0.641, 0.347, 22.147], [0.642, 5.596, 22.148], [2.389, 2.841, 23.912], [9.392, 6.715, 22.435], [4.132, 8.126, 21.952], [9.583, 1.54, 20.396], [4.14, 5.6, 22.147], [5.772, 1.893, 16.811], [2.199, 4.167, 19.454], [2.834, 5.238, 14.077], [2.435, 9.337, 19.816], [9.179, 4.198, 14.407], [7.252, 3.995, 15.211], [5.094, 8.017, 15.036], [4.079, 7.997, 19.756], [0.431, 4.314, 17.221], [3.941, 2.347, 16.201], [7.596, 2.163, 18.807], [0.034, 9.547, 18.657], [2.018, 9.123, 16.9], [1.426, 7.268, 13.43], [0.97, 4.61, 13.925], [2.419, 5.116, 17.55], [4.45, 1.207, 14.565], [3.41, 1.101, 17.625], [2.007, 3.269, 10.808], [9.805, 9.618, 15.473], [10.162, 6.638, 15.739], [8.227, 0.399, 15.125], [5.623, 4.143, 20.14], [9.94, 6.171, 13.714]]}, "structure_after_r2SCAN": {"cell_angstrom": [10.5, 10.5, 29.0], "elements": "O O O O Si O O Si Si Si O O Si O O O O Si Si O O O O O Si Si O Si O O O O O Si Si Si O Si Si Si Si O O O O O O Si O O O O O O O O O O Si Si Si O O Si O O Si O O O Si O O O Hf O O Hf O O O Hf O O Hf O Hf Hf O O O O Hf Hf Hf O O O Hf Hf O O O O O O O Hf Hf Hf Hf O O Hf Hf O O O O Hf O O Hf Hf O Hf O Hf O O O Hf O O O O O O Hf O O O O O Zr O O Bi O Zr O Zr O O O O O Zr O O Bi O O Bi O Bi", "tags": "0100101111100111011011101001101010000000011100100110101000010000011011102121121212222122211211122112222222111111122211111211211212121212222212111111111111111111111111", "positions_angstrom": [[6.782, 2.084, 7.272], [10.186, 6.829, 10.018], [2.41, 1.189, 8.069], [6.141, 0.869, 5.032], [4.016, 6.539, 11.368], [6.708, 7.78, 6.3], [7.231, 8.211, 13.175], [10.142, 10.448, 11.458], [9.975, 5.235, 9.51], [7.437, 9.009, 11.783], [3.185, 5.309, 12.032], [4.824, 8.987, 5.153], [7.979, 6.825, 6.718], [5.259, 1.793, 12.006], [4.527, 6.112, 9.865], [0.154, 4.11, 10.382], [10.348, 5.186, 7.954], [2.549, 0.353, 9.458], [8.606, 7.074, 9.589], [9.706, 1.882, 7.674], [1.53, 1.145, 10.404], [8.71, 9.936, 12.104], [8.317, 5.445, 9.674], [5.014, 4.557, 7.469], [5.374, 0.66, 10.843], [10.426, 5.354, 6.338], [1.465, 5.712, 5.886], [1.618, 0.653, 13.509], [2.182, 9.334, 9.062], [2.702, 5.34, 8.164], [1.485, 1.387, 14.948], [10.083, 3.88, 5.782], [0.203, 0.874, 12.701], [9.359, 0.531, 8.508], [7.016, 2.098, 5.659], [4.957, 0.007, 5.76], [5.346, 5.989, 5.21], [6.513, 0.741, 8.129], [1.21, 9.049, 7.792], [5.143, 7.518, 5.82], [9.977, 2.309, 6.128], [7.747, 8.027, 10.543], [0.587, 9.107, 11.406], [2.75, 1.547, 12.699], [9.336, 6.486, 5.843], [7.905, 10.429, 8.147], [3.961, 0.25, 10.232], [2.366, 6.455, 7.037], [0.948, 1.643, 5.793], [6.109, 9.864, 11.477], [6.233, 1.238, 9.625], [7.331, 5.355, 6.908], [3.053, 7.873, 11.489], [8.602, 1.874, 5.319], [3.783, 3.55, 9.612], [1.222, 7.476, 7.582], [6.362, 3.542, 5.259], [3.753, 7.246, 6.683], [2.174, 0.802, 6.473], [6.139, 7.114, 13.699], [5.979, 4.816, 6.188], [10.334, 9.829, 8.067], [5.356, 10.391, 7.358], [4.13, 4.898, 8.785], [1.809, 9.721, 6.445], [5.282, 6.746, 12.365], [4.242, 1.927, 13.25], [3.577, 0.885, 5.652], [9.543, 0.664, 10.118], [7.022, 5.88, 14.264], [1.721, 8.353, 12.34], [8.545, 7.534, 8.038], [7.627, 5.522, 21.689], [4.15, 3.435, 13.918], [2.375, 6.641, 21.986], [2.416, 6.837, 19.918], [3.769, 6.792, 17.727], [9.377, 1.39, 21.987], [9.513, 7.129, 19.888], [7.625, 8.048, 21.497], [2.799, 6.394, 15.481], [4.125, 4.058, 23.086], [4.117, 2.801, 21.502], [5.875, 8.014, 23.448], [2.375, 1.392, 21.987], [2.345, 3.808, 15.734], [5.877, 6.64, 21.98], [4.124, 9.307, 23.083], [2.378, 5.207, 23.515], [0.828, 6.756, 17.811], [8.81, 7.648, 17.423], [0.622, 8.048, 21.499], [9.364, 5.638, 17.751], [10.487, 8.222, 16.346], [1.962, 0.194, 18.072], [5.878, 5.206, 23.509], [0.623, 2.798, 21.504], [7.574, 9.845, 18.969], [3.794, 8.077, 16.199], [5.876, 1.39, 21.985], [9.376, 2.763, 23.457], [2.373, 8.014, 23.455], [5.875, -0.046, 23.512], [2.376, -0.044, 23.513], [4.125, 0.275, 21.693], [7.625, 2.798, 21.501], [7.62, 5.781, 18.855], [0.581, 2.93, 19.383], [7.494, 3.794, 19.442], [9.044, 0.697, 18.04], [7.703, 7.836, 19.251], [7.542, -0.145, 16.643], [8.059, 4.377, 16.919], [0.625, 9.303, 23.084], [7.626, 9.302, 23.082], [9.376, -0.047, 23.514], [2.09, 9.584, 13.414], [4.104, 3.894, 17.472], [5.849, 7.296, 19.86], [6.006, 0.524, 17.922], [9.569, 4.265, 19.415], [7.626, 0.273, 21.695], [0.282, 3.024, 15.534], [4.066, 2.902, 19.338], [9.375, 8.011, 23.452], [0.818, 7.984, 19.451], [9.3, 1.678, 16.069], [7.627, 4.056, 23.082], [5.375, 1.308, 19.67], [9.374, 5.205, 23.511], [4.798, 9.19, 17.718], [0.626, 4.055, 23.088], [0.585, 1.648, 17.737], [5.874, 2.766, 23.453], [2.29, 1.559, 19.8], [0.626, 0.272, 21.694], [0.628, 5.52, 21.695], [2.374, 2.765, 23.459], [9.377, 6.639, 21.982], [4.117, 8.05, 21.499], [9.67, 1.432, 19.862], [4.124, 5.524, 21.694], [5.839, 2.03, 16.553], [2.266, 4.107, 19.194], [2.65, 5.102, 13.977], [2.418, 9.334, 19.434], [9.14, 3.811, 14.455], [7.16, 3.89, 15.193], [5.176, 7.795, 14.802], [4.072, 7.994, 19.364], [0.394, 4.23, 17.18], [3.982, 2.397, 15.986], [7.602, 2.028, 18.423], [0.065, 9.528, 18.166], [2.069, 9.121, 16.511], [1.242, 7.035, 13.17], [0.881, 4.299, 13.746], [2.426, 5.128, 17.398], [4.512, 0.988, 14.511], [3.623, 1.171, 17.533], [2.052, 3.223, 10.864], [9.76, 9.467, 15.067], [10.078, 6.414, 15.489], [8.253, 0.335, 14.765], [5.609, 4.055, 19.743], [9.761, 5.799, 13.525]]}, "run_times": ["melt and quench of 2 cells with the learned potential PET-MAD, 64 runs (166 atoms): 2,964 to 5,564 s each on 4 vCPUs (AMD EPYC).", "r²SCAN relaxation, 128 runs (166 atoms): 110 to 725 s each on 16 vCPUs (AMD EPYC, Intel Xeon).", "HSE06 single point, 4 runs (166 atoms): 494 to 808 s each on 16 vCPUs (AMD EPYC, Intel Xeon)."]}